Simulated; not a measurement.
{"formula": "WB2", "space_group": "P6_3/mmc", "property": "relaxed structure and ground state", "method": {"name": "PBE0", "program": "dft", "in_general": "The crystal is relaxed with density functional theory in a plane-wave PAW code, using PBE0, a hybrid functional with a quarter of exact exchange, with spin. DFT starts from a learned potential's guess (PET-MAD or PET-OMat) where that lies near the starting structure, and from the starting structure too where the guess goes far. A few collinear magnetic orders are tried wherever a moment survives, and the relaxation keeps the starting symmetry unless such an order lowers it. All this is at 0 K, for perfectly ordered crystals, without zero-point energy, spin–orbit coupling, a Hubbard U or long-range dispersion forces. Here r²SCAN relaxes each crystal first and searches its magnetic orders. PBE0 then relaxes it again on a coarser k-mesh, and its energy is corrected to the usual mesh by the change that r²SCAN shows between the two. In HSE06, where we tested it, that leaves an error of about 2 meV per atom in an insulator, and up to 20 in a metal. Where both functionals give a crystal no moments and a gap of over 0.15 eV, and r²SCAN shows that the coarser mesh displaces its structure, that is corrected in the same way.", "caveats": ["This compound was long called W₂B₅, but is now known to be W₂B₄."]}, "notes": ["PBE0 began from r²SCAN's result, and ran on a coarser k-mesh. Its energy is corrected to the usual mesh by the change that r²SCAN shows between the two, which in a metal leaves it uncertain by 5 to 20 meV per atom."], "structure": {"cell": {"a": 3.008, "c": 13.875}, "sites": [["W", "4f", "1/3", "2/3", 0.6362], ["B", "2b", 0, 0, 0.25], ["B", "2c", "1/3", "2/3", 0.25], ["B", "4f", "1/3", "2/3", 0.0239]], "relaxed_in": "PBE0", "starting_structure": "a calculated one from the Materials Project", "before_relaxation": {"space_group": "P6_3/mmc", "cell": {"a": 3.015, "c": 13.957}, "sites": [["W", "4f", "1/3", "2/3", 0.6356], ["B", "2b", 0, 0, 0.25], ["B", "2c", "1/3", "2/3", 0.25], ["B", "4f", "1/3", "2/3", 0.0233]]}}, "values": {"volume_Å3_per_atom": 9.06, "density_g_per_cm3": 12.56, "formation_energy_eV_per_atom": -0.331, "band_gap_eV": 0.0, "magnetic_order": "none"}, "measured": ["Measured at an unlisted temperature: a = 2.983 Å and c = 13.879 Å (Arkiv foer Kemi 30, 115, 1969; COD 1510852). The relaxed volume is 1.6% larger. In the measured cell, the relaxed fractional coordinates put every atom within 0.02 Å of its measured place."], "notes_on_the_results": {"notes": ["Relaxed WB₂: space group P6_3/mmc, 12 atoms in the primitive cell, 9.06 Å³ per atom, 12.56 g/cm³", "Neighbours: W has 10 B (1 at 2.22, 3 at 2.33 and 6 at 2.35 Å) and 7 W (6 at 3.01 and 1 at 3.16 Å). B1 has 3 B at 1.74 Å and 6 W at 2.35 Å. B2 has 3 B at 1.74 Å and 6 W at 2.35 Å. B3 has 3 B at 1.86 Å and 4 W (1 at 2.22 and 3 at 2.33 Å).", "Formation energy: −0.331 eV per atom, from bcc W (space group Im-3m) and α-rhombohedral B (space group R-3m).", "Magnetism: no moments. No lower state with moments came from a search in r²SCAN, or from a start with high spins in PBE0.", "r²SCAN had relaxed the crystal to 9.13 Å³ per atom.", "Band gap (PBE0): none, so it is a metal."]}, "run_times": {"this_calculation": ["The learned potential PET-MAD, first guess at the structure, which DFT may not use (12 atoms): 14 s on 4 vCPUs (Intel Xeon).", "r²SCAN single point, 7 runs (12 atoms): from 3 s (128 k-points) to 7 s (1,024 k-points) on 4 vCPUs (AMD EPYC), summing to 38 s.", "r²SCAN relaxation, 2 runs (12 atoms): 5 s (1,024 k-points, 5 steps) and 10 s (432 k-points, 6 steps) on 16 vCPUs.", "PBE0 single point, 3 runs (12 atoms, 128 k-points): from 38 s to 82 s (spin-polarised) on 16 vCPUs, summing to 2.8 min.", "PBE0 relaxation (12 atoms, 128 k-points, 5 steps): 3.3 min on 16 vCPUs (AMD EPYC).", "Together these used 1.8 vCPU-hours."]}}